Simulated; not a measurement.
{"formula": "La3BiTe2", "space_group": "Cmmm", "property": "relaxed structure and formation energy", "method": {"name": "r²SCAN+rVV10", "program": "dft"}, "notes": ["A learned potential took the relaxation's first steps, and DFT finished it. No distortion of lower symmetry was looked for, except any that an order of spins or orbitals brings, so the crystal may be unstable against one.", "The values with spin–orbit coupling rest on a further run, with no atom moved. All the others leave it out.", "The hull is built from a list of measured and predicted phases of these elements, in the same method. Most of those were relaxed by a learned potential and then loosely by DFT, which in a few left the potential's cell as it was.", "Without spin–orbit coupling, which lowers free atoms of Tl, Pb, Bi and Po, the cohesive energy is too high.", "The states at the Fermi level are averaged over about 0.1 eV.", "A label such as La1 counts that element's sites, in the structure's order.", "The formation energy is relative to double hcp La, rhombohedral Bi and trigonal Te.", "Our list of phases has no other structure of this formula, so none was compared."], "structure": {"cell": {"a": 6.521, "b": 19.554, "c": 6.512}, "sites": [["La", "2a", 0, 0, 0], ["La", "2c", 0.5, 0, 0.5], ["La", "4i", 0, 0.3334, 0], ["La", "4j", 0, 0.1671, 0.5], ["Bi", "4i", 0, 0.1664, 0], ["Te", "2b", 0.5, 0, 0], ["Te", "2d", 0, 0, 0.5], ["Te", "4j", 0, 0.3337, 0.5]], "relaxed_in": "r²SCAN+rVV10", "before_relaxation": {"source": "a calculated one from the Alexandria database", "space_group": "Cmmm", "cell": {"a": 6.535, "b": 19.633, "c": 6.533}, "sites": [["La", "2a", 0, 0, 0], ["La", "2c", 0.5, 0, 0.5], ["La", "4i", 0, 0.3335, 0], ["La", "4j", 0, 0.1673, 0.5], ["Bi", "4i", 0, 0.1664, 0], ["Te", "2b", 0.5, 0, 0], ["Te", "2d", 0, 0, 0.5], ["Te", "4j", 0, 0.3337, 0.5]]}}, "values": {"formation_energy_eV_per_atom": -1.68, "energy_above_hull_meV_per_atom": 0, "cohesive_energy_eV_per_atom": 5.05, "band_gap_eV": 0.0, "states_at_fermi_level_per_eV_per_atom": 0.52, "unenhanced_sommerfeld_coefficient_mJ_per_K2_per_mol_of_atoms": 1.22, "density_g_per_cm3": 7.05, "volume_Å3_per_atom": 34.6, "magnetic_order": "none", "formation_energy_with_spin_orbit_eV_per_atom": -1.67, "band_gap_with_spin_orbit_eV": 0.0, "states_at_fermi_level_with_spin_orbit_per_eV_per_atom": 0.52, "dimensions_of_bonding": 3, "is_polar": false, "nearest_neighbours_Å": {"La–Bi": 3.25, "La–Te": 3.25}, "neighbours": {"La1 and La4": "2 Bi at 3.25 to 3.26 Å and 4 Te at 3.26 to 3.27 Å", "La2": "6 Te (2 at 3.25 and 4 at 3.26 Å) [LaTe₆ octahedron]", "La3": "3 Te at 3.26 Å and 3 Bi (2 at 3.26 and 1 at 3.27 Å)", "Bi": "6 La (1 at 3.25, 4 at 3.26 and 1 at 3.27 Å) [octahedron]", "Te1, Te2 and Te3": "6 La at 3.25 to 3.27 Å [TeLa₆ octahedron]"}, "lowest_mixture_of_other_formulas": [{"formula": "La2BiTe", "space_group": "I4_1/amd", "share_of_atoms": 0.667, "formation_energy_eV_per_atom": -1.598, "structure_is_from": "Alexandria"}, {"formula": "LaTe", "space_group": "Fm-3m", "share_of_atoms": 0.333, "formation_energy_eV_per_atom": -1.842, "structure_is_from": "the Materials Project"}], "energy_above_that_mixture_meV_per_atom": 0}, "notes_on_the_results": {"notes": ["Through their 4 Te, La1 and La4 each share edges with 4 La, and corners with 12 La (La–Te–La 90 to 180°). Through its 6 Te, La2 shares edges with 12 La, and corners with 6 La (La–Te–La 180°). Through its 3 Te, La3 shares edges with 2 La, and corners with 11 La (La–Te–La 90 to 180°). That count leaves out Bi.", "The relaxed crystal is itself among the listed phases, one from Alexandria.", "No lower state came from starting with parallel or opposed spins."], "on_the_method": {"known_error": "On compounds with a large volume per atom in our tests, it missed measured formation enthalpies by 0.06 eV per atom and volumes by 1.7% on average. Its competing phases and elements may have used any of our builds. Put on one zero, their energies agreed within 0.13 meV per atom in nine of ten, but about one magnetic run in fifty ended in another state."}}, "run_times": {"relaxation_and_ground_state": ["The learned potential PET-MAD, first guess at the structure, which DFT may not use (12 atoms): 10 s on 4 vCPUs (AMD EPYC).", "r²SCAN+rVV10 single point, 12 runs: from 15 s (12 atoms, 120 k-points, light settings) to 2.2 min (24 atoms, 60 k-points, spin-polarised, light settings) on 4 vCPUs, summing to 12 min.", "r²SCAN+rVV10 relaxation, 2 runs (12 atoms, 4 steps): 28 s (120 k-points) and 1.8 min (216 k-points) on 4 vCPUs.", "r²SCAN+rVV10 single point with band energies (12 atoms, 120 k-points, bands at 112 k-points): 72 s on 4 vCPUs (Intel Xeon 6975P-C).", "r²SCAN+rVV10 single point with density of states (12 atoms, 75 k-points, 600-point k-mesh for the density of states): 79 s on 4 vCPUs (Intel Xeon Platinum 8259CL).", "r²SCAN+rVV10+SOC single point with density of states (12 atoms, 75 k-points, 600-point k-mesh for the density of states): 76 s on 16 vCPUs (AMD EPYC).", "Together these used 88 vCPU-minutes."]}}